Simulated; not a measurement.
{"formula": "Sc2Co2Ga3", "space_group": "C2/m", "property": "magnetocrystalline anisotropy and orbital moments", "method": {"name": "r²SCAN with spin–orbit coupling, in the projected form, by second variation, summed by tetrahedra", "program": "dft", "known_error": "On 20 ferromagnetic metals in our tests, given their measured structures and orders, it had the measured easy direction for 16 and the anisotropy constant within a factor of two for 10, but another order can reverse its sign. r²SCAN has no unique form for spins that can tilt. On 60 random magnets with small cells, in the DFT code but with smearing, older PAW data and coarser k-meshes, the spin–orbit part in its multicollinear form, which we trust less, differed from the projected form's by a median of 21%, and had the other sign for 6. In the projected form, second variation came within 10% of self-consistent runs for 56 of the 58 of those that had both."}, "notes": ["In the calculated order, spins are opposed in all of the Co–Co pairs at 2.75 Å and in none at 3.93 Å. The real crystal's pattern can be another.", "The anisotropy is for 0 K, and includes the dipolar energy. We haven't tested the orbital moments against measurements.", "The remaining notes are on the crystal's structure and ground state.", "r²SCAN puts the magnetic metals Cr, Fe and Co too low in energy beside many of their compounds, so one that has been made can seem unstable, most of all where that element is among its competing phases."], "caution": "The crystal's structure or ground state is in some doubt; see the notes after the results.", "structure": {"cell": {"a": 9.192, "b": 3.926, "c": 6.482, "beta": 113.11}, "sites": [["Sc", "4i", 0.3511, 0, 0.2191], ["Co", "4i", 0.3672, 0, 0.8033], ["Ga", "2a", 0, 0, 0], ["Ga", "4i", 0.1339, 0, 0.4499]], "relaxed_in": "r²SCAN", "starting_structure": "a calculated one from the Alexandria database"}, "values": {"anisotropy_constant_MJ_per_m3": 0.01, "anisotropy_energy_meV_per_magnetic_atom": 0.0034, "easy_axis": "[0.09 0 1]", "hard_axis": "b", "direction_is_clear_of_the_k_point_error": false, "orbital_moments_μB": {"spins along [0.09 0 1]": {"Sc": -0.005, "Co": 0.029}, "spins along [1 0 0.40]": {"Sc": 0.002, "Co": 0.03}}}, "ground_state": {"method": "r²SCAN", "program": "dft", "energy_above_hull_meV_per_atom": 54, "magnetic_order": "antiferromagnetic"}, "notes_on_the_results": {"notes": ["Spin–orbit coupling is added to the collinear state by second variation. In r²SCAN the spin moments within atomic spheres are Sc ±0.05, Co ±0.55 μB.", "The easiest direction comes out as [0.09 0 1]. Spins along [1 0 0.40] cost 0.0034 meV per magnetic atom more, and along b, the hardest, 0.0220. The barrier between the first two is K = 0.0101 MJ/m³, to within about 0.0287 from the k-points and how they are summed. K is too near its error, so which direction is easier isn't settled.", "In meV per magnetic atom, the energy along [1 0 0.40] less that along [0.09 0 1] is made of +0.0027 from spin–orbit coupling in second variation with smearing, +0.0006 from removing the smearing and +0.0001 from the dipolar fields between the atoms (without a sample's shape). Half the change in each element's spin–orbit energy is Sc −0.0010, Co −0.0033, Ga +0.0073. That splits what two elements cause together equally between them, and would add up to the first part if second order were exact.", "Orbital moments are means over a site's atoms, projected on orthogonalised (Löwdin) atomic orbitals, in second variation, and positive where parallel to the atom's spin.", "The dipolar part is summed over the spin density of the run without spin–orbit coupling. It leaves out each atom's field on itself, taking an atom to be all the points that lie nearest to it. With touching spheres as the atoms, it would be +0.0002 meV per magnetic atom, in place of +0.0001.", "In its projected form, r²SCAN sees the spin density only along the direction that is being tested, so a tilt of the spins away from that direction has no exchange field.", "The finest k-mesh has 10,800 points. The directions' energies are summed on it by tetrahedra, which have no smearing but converge more slowly with the k-mesh. The density, the spin and orbital moments and the elements' shares have a Gaussian smearing of 0.1 eV. The PAW data and the cutoff, of 561 eV, are the defaults of the DFT code.", "The remaining notes are on the crystal's structure and ground state.", "DFT often gives a metal weak moments that the real one lacks, so this one's may not be real."]}, "run_times": {"this_property": ["r²SCAN single point (7 atoms, 400 k-points, spin-polarised): 50 s on 8 vCPUs (Intel Xeon).", "NumPy and SciPy, dipolar sum over the spin density: 2 s on 8 vCPUs (Intel Xeon).", "r²SCAN single point with force-theorem magnetic anisotropy, continued from the converged state, 2 runs (7 atoms, 400 k-points, spin-polarised): 8.9 min (3,200-point k-mesh for the non-self-consistent bands) and 19 min (10,800-point k-mesh for the non-self-consistent bands) on 8 vCPUs (Intel Xeon).", "Together these used 3.9 vCPU-hours."]}}